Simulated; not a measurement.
{"formula": "BaSm2CuO5", "space_group": "Pnma", "property": "band gap", "method": {"name": "HSE06, without phonons or spin–orbit coupling", "program": "our DFT code", "known_error": "In our tests on nine magnetic oxides of copper, HSE06's gap was always wider than the measured one, by 1.4 eV on average."}, "notes": ["Whether the gap is direct is judged in the zone of the magnetic cell, which is twice as large as the crystal's primitive cell and folds its bands.", "Real 4f levels can lie within the gap, and absorb light below it.", "Excitations within a partly filled d shell can absorb light far below this gap.", "The remaining notes are on the crystal's structure and ground state.", "Sm is calculated as trivalent, with its 4f electrons held in the core, so their moment and levels are left out. Its PAW file is pslibrary's, regenerated with an added f projector that was set by agreement with VASP.", "Sm's empty 4f level may really lie below the conduction band, and narrow the gap.", "r²SCAN can choose the wrong magnetic order, or give one to a crystal that really has none."], "values": {"band_gap_eV": 3.72, "gap_type": "direct", "least_direct_gap_eV": 3.72, "sizes_of_the_largest_moments_within_atomic_spheres_μB": {"Cu": 0.71}}, "structure": {"cell": {"a": 12.366, "b": 5.757, "c": 7.298}, "sites": [["Ba", "4c", 0.0935, 0.25, 0.0679], ["Sm", "4c", 0.2118, 0.25, 0.6123], ["Sm", "4c", 0.4256, 0.25, 0.895], ["Cu", "4c", 0.3391, 0.25, 0.2823], ["O", "4c", 0.4019, 0.25, 0.5751], ["O", "8d", 0.0675, 0.5111, 0.6678], ["O", "8d", 0.2277, 0.0083, 0.349]], "relaxed_in": "r²SCAN", "starting_structure": "a measured one from the Crystallography Open Database"}, "ground_state": {"method": "r²SCAN", "program": "our DFT code", "energy_above_hull_meV_per_atom": 0, "band_gap_eV": 1.59, "magnetic_order_without_4f_moments": "antiferromagnetic"}, "run_times": {"this_property": ["Our DFT code, HSE06 single point with band energies (72 atoms, 4 k-points, bands at 2 k-points, spin-polarised): 26 min on 32 vCPUs (AMD EPYC)."]}}